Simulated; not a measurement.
{"formula": "ZnTiF6·6H2O", "space_group": "R-3", "property": "band gap", "method": {"name": "HSE06, without phonons or spin–orbit coupling, but for the values that name the coupling", "program": "dft", "known_error": "In our tests on crystals of molecules or rare-gas atoms, HSE06's gap was 2 to 4.6 eV narrower than our G₀W₀'s and 3.8 narrower than one measured band gap, though 0.3 above one edge of absorption."}, "notes": ["Coordinates of k are in the reciprocal axes of the conventional cell."], "caution": "The crystal's structure or ground state is in some doubt; see the notes after the results.", "values": {"band_gap_eV": 5.36, "gap_type": "direct", "valence_top_at": "zone-boundary point k = (0, 1, 0.5)", "conduction_bottom_at": "zone-boundary point k = (0, 1, 0.5)", "least_direct_gap_eV": 5.36, "band_gap_with_spin_orbit_eV": 5.35}, "structure": {"cell": {"a": 9.463, "c": 9.656}, "sites": [["Zn", "3a", 0, 0, 0], ["Ti", "3b", 0, 0, 0.5], ["O", "18f", -0.0034, 0.18, 0.1202], ["H", "18f", 0.0367, 0.8407, 0.7832], ["H", "18f", 0.0906, 0.289, 0.1113], ["F", "18f", 0.1011, 0.9147, 0.6116]], "relaxed_in": "r²SCAN+rVV10", "starting_structure": "a measured one from the Crystallography Open Database"}, "ground_state": {"method": "r²SCAN+rVV10", "program": "dft", "energy_above_hull_meV_per_atom": 0, "band_gap_eV": 3.65, "magnetic_order": "none"}, "notes_on_the_results": {"notes": ["The conduction bands are as low at a point near k = (0, 0, 1.03), to within 0.01 eV.", "The gap with spin–orbit coupling is HSE06's, less the 0.01 eV that the coupling takes from the gap in r²SCAN on this structure.", "The remaining notes are on the crystal's structure and ground state.", "The crystal's relaxation moved far from the starting structure.", "Its volume ends 5% smaller than in the measured structure from which it began. The calculation leaves out thermal and zero-point expansion."]}, "run_times": {"this_property": ["HSE06 single point with band energies (26 atoms, 3×3×3 k-mesh, bands at 4 k-points): 18 s on 16 vCPUs (AMD EPYC).", "r²SCAN single point (26 atoms, 54 k-points): 12 s on 4 vCPUs (AMD EPYC).", "r²SCAN single point (26 atoms, 160 k-points): 5 s on 16 vCPUs (AMD EPYC).", "r²SCAN single point with band energies (26 atoms, 54 k-points, bands at 62 k-points): 9 s on 16 vCPUs (AMD EPYC).", "r²SCAN single point with band energies (26 atoms, 54 k-points, bands at 10 k-points): 11 s on 4 vCPUs (AMD EPYC).", "r²SCAN+SOC single point with band energies (26 atoms, 54 k-points, with a search for the band edges over many further k-points): 17 s on 16 vCPUs (AMD EPYC).", "Together these used 15 vCPU-minutes.", "Of these, the runs added for a study of the band edges with spin–orbit coupling (methods run: r²SCAN, r²SCAN+SOC) used 9.8 vCPU-minutes.", "A calculation may also rest on runs that weren't added for it."]}}